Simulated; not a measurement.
{"formula": "TlCl", "space_group": "Pm-3m", "property": "a first look at the phonon spectrum and its stability", "method": {"name": "harmonic phonons in a learned potential, starting from the crystal as relaxed in r²SCAN+rVV10", "program": "the learned potential PET-OMAD", "settings": {"potential": "PET-OMAD"}, "run_in": "PET-OMAD", "by_quantity": ["highest phonon at Γ without LO–TO splitting: PET-OMAD, harmonic, on a structure that the potential relaxed and DFT didn't"], "in_general": "The potential, and not DFT, relaxes the crystal. Force constants come from moving each atom in a supercell. A potential has no electric fields or spins, so the LO–TO splitting is missing. In PET-MAD, 14 of 217 non-magnetic crystals known at room temperature have imaginary modes, and nine in ten of the stable ones' entropies lie within 8% of measured ones (CRC Handbook; Robie and Hemingway, 1995). The potential gives the forces, and no DFT is run. Our own scripts relax the crystal, and find the force constants and frequencies at the calculated wavevectors. phonopy interpolates, and the scripts sum over its modes."}, "notes": ["Dispersion: every mode's frequency in cm⁻¹ along three lines from Γ, in the reciprocal axes of the conventional cell, up to the wave that doubles the primitive cell. A point with * is interpolated."], "caution": "Some of these results are doubtful; see the notes after them.", "structure": {"cell": {"a": 3.794}, "sites": [["Tl", "1a", 0, 0, 0], ["Cl", "1b", 0.5, 0.5, 0.5]], "relaxed_in": "r²SCAN+rVV10", "starting_structure": "a measured one from the Crystallography Open Database"}, "values": {"has_no_imaginary_phonon_by_a_learned_potential": null, "lowest_optical_phonon_at_Γ_(negative_if_imaginary)_by_a_learned_potential_in_cm⁻¹": 52, "highest_phonon_at_Γ_without_the_LO_shift_by_a_learned_potential_in_cm⁻¹": 52, "lowest_phonon_among_the_waves_that_double_the_cell_(negative_if_imaginary)_by_a_learned_potential_in_cm⁻¹": -5, "most_imaginary_phonon_(negative_or_0_if_there_is_none)_by_a_learned_potential_in_cm⁻¹": null, "top_of_the_phonon_spectrum_by_a_learned_potential_in_cm⁻¹": 171, "mean_phonon_frequency_by_a_learned_potential_in_cm⁻¹": null, "ratio_of_the_lowest_phonon_gap's_upper_edge_to_its_lower_(1_if_there_is_no_gap)_by_a_learned_potential": null, "zero-point_energy_by_a_learned_potential_in_meV_per_atom": null, "vibrational_entropy_at_298_K_by_a_learned_potential_in_J/(K·mol_of_atoms)": null, "harmonic_heat_capacity_at_298_K_by_a_learned_potential_in_J/(K·mol_of_atoms)": null}, "notes_on_the_results": {"notes": ["Harmonic phonons in the learned potential PET-OMAD, which learned PBEsol, from moving each atom in a supercell at least 21 Å across. The potential itself relaxed the crystal, to 26.73 Å³ per atom, and every value here is for that structure, which DFT didn't relax. The potential has no electric fields, so a polar insulator's LO–TO splitting is missing, and the top of its spectrum may be too low.", "Stability: not settled. The lowest mode is 5i cm⁻¹ at M. That is within the calculation's noise of zero. It has 100% of its kinetic energy on Tl. Tl moves furthest.", "At Γ the optical modes are at 52 (×3) cm⁻¹. The whole spectrum's top is 171 cm⁻¹.", "On the zone's boundary, where a wave doubles the cell, the lowest mode at each point is 5i cm⁻¹ at M, 15 cm⁻¹ at X and 44 cm⁻¹ at R.", "The following don't count as values, since they need every mode to be real, which is in doubt. With every imaginary mode taken as a real one of the same size, the sums over the zone give a mean frequency of 70 cm⁻¹, a zero-point energy of 13.0 meV per atom, and at 298 K an entropy of 57.6 and a heat capacity of 24.6 J/(K·mol of atoms).", "Along (ζ, 0, 0), ζ = 0: 0 (×3), 52 (×3); ζ = 1/8*: 11 (×2), 27, 62 (×2), 116; ζ = 1/4: 15 (×2), 50, 74 (×2), 165; ζ = 3/8*: 13 (×2), 65, 85 (×2), 170; ζ = 1/2: 15 (×2), 70, 91 (×2), 165.", "Along (ζ, ζ, 0), ζ = 0: as above; ζ = 1/8*: 14, 19, 35, 64, 69, 139; ζ = 1/4: 13, 32, 54, 75, 78, 144; ζ = 3/8*: 4, 40, 51, 78, 86, 116; ζ = 1/2: 5i, 42 (×2), 74, 89 (×2).", "Along (ζ, ζ, ζ), ζ = 0: as above; ζ = 1/8: 21 (×2), 39, 67 (×2), 152; ζ = 1/4: 34 (×2), 49, 98 (×2), 124; ζ = 3/8: 41 (×2), 44, 113, 125 (×2); ζ = 1/2: 44 (×3), 135 (×3)."], "on_the_method": {"caveats": ["Stability: not settled.", "The following don't count as values, since they need every mode to be real, which is in doubt. With every imaginary mode taken as a real one of the same size, the sums over the zone give a mean frequency of 70 cm⁻¹, a zero-point energy of 13.0 meV per atom, and at 298 K an entropy of 57.6 and a heat capacity of 24.6 J/(K·mol of atoms)."]}}, "run_times": {"this_calculation": ["The learned potential PET-OMAD, relaxation, and finite-displacement phonons in a supercell (256 atoms, 12 displacements): 16 s on 4 vCPUs (AMD EPYC).", "phonopy, phonon spectrum and thermal properties from given force constants (2 atoms): 2 s on 4 vCPUs (AMD EPYC).", "phonopy, phonon dispersion from given force constants (2 atoms): 2 s on 4 vCPUs (AMD EPYC).", "Together these used 80 vCPU-seconds."]}}